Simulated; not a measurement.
{"formula": "Na3CeMn2Se6", "space_group": "C2/m", "property": "electric field gradients and quadrupole couplings", "method": {"name": "r²SCAN", "program": "dft", "known_error": "In our tests on 74 crystals, none a known magnet or with a U, 83 quadrupole couplings lay typically 10% from the measured ones, but small ones can be far off, and in four salts with nearly degenerate d orbitals Fe's Mössbauer splittings were mostly 1.6 to 3 times too large."}, "notes": ["The gradients are for atoms at rest. Vzz is the tensor's principal value of largest size. A coupling is the size of eQVzz/h, for the isotope's tabulated quadrupole moment Q (Stone, IAEA, INDC(NDS)-0833, 2021). A site's number counts its element's sites in the structure's order.", "Spin–orbit coupling is left out, which can move the gradients at and beside Ce. In our tests it moved some heavy elements' by next to nothing, and Bi's in Bi₂Se₃ by over half.", "The gradients are those of the magnetic state, whose order, uneven filling of the orbitals or slight distortion can give a site a gradient or an asymmetry that the structure's symmetry forbids. Where it makes a site's atoms differ, the largest is given. An NQR line leaves out the hyperfine field of that order, which would split it.", "The remaining notes are on the crystal's structure and ground state.", "r²SCAN leaves the 4f electron of trivalent Ce at the Fermi level, which can make an insulator a metal. A partly filled 4f shell has several states in r²SCAN, and a calculation can end in one that is up to 0.1 eV per atom above the lowest.", "Without a U, r²SCAN can turn an insulating sulfide or selenide with moments into a metal, as r²SCAN did GaV₄S₈ in our tests, though most such metals had no gap in HSE06 either.", "r²SCAN can give a metal moments that are too large, or that the real one lacks, and can choose the wrong order."], "caution": "Some of these results are doubtful; see the notes after them.", "structure": {"cell": {"a": 6.824, "b": 11.839, "c": 7.322, "beta": 108.19}, "sites": [["Na", "2a", 0, 0, 0], ["Na", "4g", 0, 0.3375, 0], ["Ce", "2d", 0, 0.5, 0.5], ["Mn", "4h", 0, 0.1671, 0.5], ["Se", "4i", 0.2209, 0, 0.7195], ["Se", "8j", 0.2497, 0.1763, 0.2804]], "relaxed_in": "r²SCAN", "starting_structure": "a calculated one from the Alexandria database"}, "values": {"sites": {"Na1": {"Vzz_1e21_V_per_m2": -0.57, "asymmetry": 0.23, "Vzz_axis": "at 15° to its shortest bond (to Se)", "isotope": "23Na", "quadrupole_coupling_size_MHz": 1.44, "highest_NQR_line_MHz": 0.724}, "Na2": {"Vzz_1e21_V_per_m2": -0.39, "asymmetry": 0.72, "Vzz_axis": "at 42° to its shortest bond (to Se)", "isotope": "23Na", "quadrupole_coupling_size_MHz": 0.975, "highest_NQR_line_MHz": 0.527}, "Ce": {"Vzz_1e21_V_per_m2": null}, "Mn": {"Vzz_1e21_V_per_m2": 0.04, "asymmetry": 0.68, "isotope": "55Mn", "quadrupole_coupling_size_MHz": 0.337, "highest_NQR_line_MHz": 0.094}, "Se1": {"Vzz_1e21_V_per_m2": -10.9, "asymmetry": 0.79}, "Se2": {"Vzz_1e21_V_per_m2": -11.1, "asymmetry": 0.79}}}, "ground_state": {"method": "r²SCAN", "program": "dft", "energy_above_hull_meV_per_atom": 21, "magnetic_order": "ferromagnetic", "kind_of_order_is_decided_in_this_method": false}, "notes_on_the_results": {"notes": ["In 10²¹ V/m², Vzz comes out as +2.75 (asymmetry 0.04) at Ce. That isn't given as a value, since the f shell may be partly filled, and this calculation can't be relied on for which of its orbitals are filled.", "At Mn, Se1 and Se2, a coarser mesh of k-points may change the gradient by up to a quarter, or by 0.04 × 10²¹ V/m² where it is small.", "The remaining notes are on the crystal's structure and ground state.", "The magnetic order is undecided, since the lowest states are too close to rank with confidence."]}, "run_times": {"this_property": ["r²SCAN single point with electric field gradients, 2 runs (12 atoms, spin-polarised): 40 s (360 k-points) and 2.7 min (800 k-points) on 16 vCPUs."]}}